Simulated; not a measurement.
{"series": "CH3OH* → CH3O* + H*, on the clean faces of conductors", "what_changes": "the face", "about": "These values are gathered from the members' own records, and the series may have further members that aren't given here. A pair of members is compared in the methods that have both. The methods disagree on it if two put it in opposite orders, each by more than any stated margin, and it's otherwise too close to tell if one is within that margin. Signs are counted likewise. A percentage is null where the mean size is within the margin. Agreement between methods doesn't show that they're right.", "quantities": [{"quantity": "the reaction's energy, in eV", "methods_and_checks": ["Plane-wave PAW DFT. rev-vdW-DF2 made the structures and vibrations, from starts that learned potentials proposed, and r²SCAN+rVV10, optB88-vdW and RPBE are single points on those structures. optB88-vdW is close kin to rev-vdW-DF2, so their agreement shows little, and RPBE has no dispersion, so it binds large fragments too weakly. A star marks what is adsorbed. Each fragment is alone in its cell on a clean face, where a film that grows is crowded and rough. Energies are electronic, with no zero-point energy unless they say so. Against 9 binding energies of H, O and small molecules on Ru, Rh and Ir, derived from measurements, the mean absolute error was 0.33 eV (29% of the mean size) in rev-vdW-DF2, 0.49 (43%) in r²SCAN+rVV10, 0.33 (29%) in optB88-vdW and 0.29 (25%) in RPBE. In rev-vdW-DF2, all of them were too strong. RPBE's error is mostly that of NH₃ and two alkanes, which it binds too weakly or not at all. In rev-vdW-DF2, 7 differences between them of over 0.2 eV (0.61 on average) were 25% off, and 100% had the right sign. So rev-vdW-DF2 missed our pass mark (0.2 eV and 25%, with differences under 50% off and 85% right in sign). Trends between faces are barely tested. No measured case had a halogen, a precursor or a large ligand, or was on Mo or a compound."], "members": [{"member": "Al₃Sc(111)", "rev-vdW-DF2": -1.29, "r²SCAN+rVV10": -1.37, "optB88-vdW": -1.36, "RPBE": -0.96}, {"member": "Al₃Ta(110)", "rev-vdW-DF2": -0.81, "r²SCAN+rVV10": -0.79, "optB88-vdW": -0.91, "RPBE": -0.66}, {"member": "Al₃Ti(110)", "rev-vdW-DF2": -0.9, "r²SCAN+rVV10": -0.92, "optB88-vdW": -0.97, "RPBE": -0.66}, {"member": "C49-TiSi₂(021)", "rev-vdW-DF2": -1.46, "r²SCAN+rVV10": -1.61, "optB88-vdW": -1.5, "RPBE": -1.12}, {"member": "C54-TiSi₂(111)", "rev-vdW-DF2": -0.84, "r²SCAN+rVV10": -0.86, "optB88-vdW": -0.85, "RPBE": -0.64}, {"member": "C54-TiSi₂(131)", "rev-vdW-DF2": -0.75, "r²SCAN+rVV10": -0.66, "optB88-vdW": -0.79, "RPBE": -0.7}, {"member": "Co(0001)", "rev-vdW-DF2": -0.81, "r²SCAN+rVV10": -1.05, "optB88-vdW": -0.78, "RPBE": -0.53}, {"member": "CoAl(110)", "rev-vdW-DF2": -1.27, "r²SCAN+rVV10": -1.55, "optB88-vdW": -1.25, "RPBE": -0.87}, {"member": "CoSi(100)", "note": "CH3O* has a moment, but r²SCAN+rVV10 would make the whole slab a magnet. So that method ran without spin, and its energy includes rev-vdW-DF2's change with spin, of -0.00 eV.", "rev-vdW-DF2": -0.44, "r²SCAN+rVV10": -0.45, "optB88-vdW": -0.46, "RPBE": -0.35}, {"member": "CoSi₂(110)", "rev-vdW-DF2": -0.94, "r²SCAN+rVV10": -1.06, "optB88-vdW": -0.94, "RPBE": -0.69}, {"member": "CoSi₂(111)", "rev-vdW-DF2": -0.66, "r²SCAN+rVV10": -0.77, "optB88-vdW": -0.7, "RPBE": -0.58}, {"member": "CsCl-type RuSi(110)", "rev-vdW-DF2": -0.18, "r²SCAN+rVV10": -0.12, "optB88-vdW": -0.33, "RPBE": -0.18}, {"member": "D0₂₃-ZrAl₃(110)", "rev-vdW-DF2": -1.32, "r²SCAN+rVV10": -1.38, "optB88-vdW": -1.38, "RPBE": -1.14}, {"member": "HfN(100)", "rev-vdW-DF2": -1.38, "r²SCAN+rVV10": -1.71, "optB88-vdW": -1.56, "RPBE": -1.59}, {"member": "HfSi(210)", "rev-vdW-DF2": -0.62, "r²SCAN+rVV10": -0.55, "optB88-vdW": -0.66, "RPBE": -0.6}, {"member": "Ir(100)", "rev-vdW-DF2": -0.47, "r²SCAN+rVV10": -0.6, "optB88-vdW": -0.45, "RPBE": -0.26}, {"member": "Ir(111)", "rev-vdW-DF2": 0.16, "r²SCAN+rVV10": 0.09, "optB88-vdW": 0.17, "RPBE": 0.36}, {"member": "Ir(211)", "rev-vdW-DF2": -0.77, "r²SCAN+rVV10": -0.87, "optB88-vdW": -0.75, "RPBE": -0.69}, {"member": "IrAl(110)", "rev-vdW-DF2": -0.7, "r²SCAN+rVV10": -0.8, "optB88-vdW": -0.69, "RPBE": -0.41}, {"member": "IrSi(011)", "rev-vdW-DF2": -0.77, "r²SCAN+rVV10": -0.89, "optB88-vdW": -0.79, "RPBE": -0.78}, {"member": "MnP-type RhSi(011)", "rev-vdW-DF2": -0.74, "r²SCAN+rVV10": -0.81, "optB88-vdW": -0.86, "RPBE": -0.81}, {"member": "Mo(110)", "rev-vdW-DF2": -1.57, "r²SCAN+rVV10": -1.69, "optB88-vdW": -1.58, "RPBE": -1.29}, {"member": "Mo(111)", "rev-vdW-DF2": -1.11, "r²SCAN+rVV10": -1.26, "optB88-vdW": -1.16, "RPBE": -0.92}, {"member": "Mo(321)", "rev-vdW-DF2": -1.73, "r²SCAN+rVV10": -1.87, "optB88-vdW": -1.78, "RPBE": -1.7}, {"member": "Mo₃Si(110)", "rev-vdW-DF2": -0.31, "r²SCAN+rVV10": -0.29, "optB88-vdW": -0.3, "RPBE": -0.29}, {"member": "Mo₅Si₃(110)", "rev-vdW-DF2": -1.18, "r²SCAN+rVV10": -1.17, "optB88-vdW": -1.21, "RPBE": -1.09}, {"member": "NbSi₂(10-12)", "rev-vdW-DF2": -1.3, "r²SCAN+rVV10": -1.43, "optB88-vdW": -1.32, "RPBE": -1.08}, {"member": "Ni(111)", "rev-vdW-DF2": -0.59, "r²SCAN+rVV10": -0.82, "optB88-vdW": -0.56, "RPBE": -0.31}, {"member": "NiAl(100)", "rev-vdW-DF2": -1.49, "r²SCAN+rVV10": -1.54, "optB88-vdW": -1.62, "RPBE": -1.35}, {"member": "NiAl(110)", "rev-vdW-DF2": -0.56, "r²SCAN+rVV10": -0.68, "optB88-vdW": -0.57, "RPBE": -0.27}, {"member": "NiSi(010)", "rev-vdW-DF2": -0.94, "r²SCAN+rVV10": -1.08, "optB88-vdW": -1.02, "RPBE": -0.95}, {"member": "NiSi(111)", "rev-vdW-DF2": -1.31, "r²SCAN+rVV10": -1.42, "optB88-vdW": -1.41, "RPBE": -1.34}, {"member": "NiSi₂(111)", "rev-vdW-DF2": -1.12, "r²SCAN+rVV10": -1.26, "optB88-vdW": -1.22, "RPBE": -1.09}, {"member": "Ni₂Al₃(10-11)", "rev-vdW-DF2": -1.48, "r²SCAN+rVV10": -1.53, "optB88-vdW": -1.6, "RPBE": -1.4}, {"member": "Pt(111)", "rev-vdW-DF2": 0.49, "r²SCAN+rVV10": 0.28, "optB88-vdW": 0.59, "RPBE": 0.85}, {"member": "PtSi(011)", "rev-vdW-DF2": -1.47, "r²SCAN+rVV10": -1.65, "optB88-vdW": -1.53, "RPBE": -1.54}, {"member": "Rh(100)", "rev-vdW-DF2": -0.36, "r²SCAN+rVV10": -0.49, "optB88-vdW": -0.35, "RPBE": -0.13}, {"member": "Rh(111)", "rev-vdW-DF2": -0.2, "r²SCAN+rVV10": -0.3, "optB88-vdW": -0.15, "RPBE": 0.04}, {"member": "Rh(211)", "rev-vdW-DF2": -0.51, "r²SCAN+rVV10": -0.6, "optB88-vdW": -0.51, "RPBE": -0.41}, {"member": "RhAl(110)", "rev-vdW-DF2": -0.7, "r²SCAN+rVV10": -0.8, "optB88-vdW": -0.7, "RPBE": -0.43}, {"member": "Ru(0001)", "rev-vdW-DF2": -0.69, "r²SCAN+rVV10": -0.77, "optB88-vdW": -0.65, "RPBE": -0.46}, {"member": "Ru(10-11)", "rev-vdW-DF2": -0.95, "r²SCAN+rVV10": -1.07, "optB88-vdW": -0.89, "RPBE": -0.69}, {"member": "Ru(10-15)", "rev-vdW-DF2": -0.82, "r²SCAN+rVV10": -0.89, "optB88-vdW": -0.83, "RPBE": -0.75}, {"member": "RuAl(100)", "rev-vdW-DF2": -0.94, "r²SCAN+rVV10": -0.71, "optB88-vdW": -1.09, "RPBE": -0.91}, {"member": "RuAl(110)", "rev-vdW-DF2": -0.98, "r²SCAN+rVV10": -1.05, "optB88-vdW": -0.99, "RPBE": -0.68}, {"member": "ScSi(010)", "rev-vdW-DF2": -1.29, "r²SCAN+rVV10": -1.33, "optB88-vdW": -1.41, "RPBE": -1.2}, {"member": "TaSi₂(10-12)", "rev-vdW-DF2": -1.14, "r²SCAN+rVV10": -1.28, "optB88-vdW": -1.15, "RPBE": -0.9}, {"member": "TiN(100)", "rev-vdW-DF2": -0.21, "r²SCAN+rVV10": -0.46, "optB88-vdW": -0.35, "RPBE": -0.29}, {"member": "Ti₅Si₃(0001)", "note": "CH3OH* has no spin in r²SCAN+rVV10, which would make the slab a stronger magnet. Its energy includes rev-vdW-DF2's change with spin less the clean slab's, of -0.01 eV. CH3OH* had the program's warning on its electronic state: unconfirmed state. CH3O* has no spin in r²SCAN+rVV10, which would make the slab a stronger magnet. Its energy includes rev-vdW-DF2's change with spin less the clean slab's, of -0.04 eV. CH3O* had the program's warning on its electronic state: unconfirmed state. H* has no spin in r²SCAN+rVV10, which would make the slab a stronger magnet. Its energy includes rev-vdW-DF2's change with spin less the clean slab's, of -0.03 eV. H* had the program's warning on its electronic state: changed order, unconfirmed state.", "rev-vdW-DF2": -2.92, "r²SCAN+rVV10": -3.02, "optB88-vdW": -2.93, "RPBE": -2.48}, {"member": "W(110)", "rev-vdW-DF2": -1.48, "r²SCAN+rVV10": -1.67, "optB88-vdW": -1.46, "RPBE": -1.22}, {"member": "ZrSi₂(021)", "rev-vdW-DF2": -1.49, "r²SCAN+rVV10": -1.64, "optB88-vdW": -1.51, "RPBE": -1.29}, {"member": "hexagonal MoSi₂(10-11)", "rev-vdW-DF2": -1.17, "r²SCAN+rVV10": -1.35, "optB88-vdW": -1.25, "RPBE": -0.93}, {"member": "tetragonal MoSi₂(110)", "rev-vdW-DF2": -0.34, "r²SCAN+rVV10": -0.26, "optB88-vdW": -0.38, "RPBE": -0.24}, {"member": "tetragonal MoSi₂(112)", "rev-vdW-DF2": -1.33, "r²SCAN+rVV10": -1.41, "optB88-vdW": -1.42, "RPBE": -1.35}, {"member": "tetragonal WSi₂(112)", "rev-vdW-DF2": -1.42, "r²SCAN+rVV10": -1.5, "optB88-vdW": -1.51, "RPBE": -1.45}, {"member": "β-Mo₂N(001)", "rev-vdW-DF2": -0.71, "r²SCAN+rVV10": -0.76, "optB88-vdW": -0.69, "RPBE": -0.58}, {"member": "γ-TiAl(110)", "rev-vdW-DF2": -1.24, "r²SCAN+rVV10": -1.26, "optB88-vdW": -1.31, "RPBE": -0.93}, {"member": "δ-Ni₂Si(100)", "rev-vdW-DF2": -0.28, "r²SCAN+rVV10": -0.32, "optB88-vdW": -0.27, "RPBE": -0.08}, {"member": "ε-TaN(10-11)", "rev-vdW-DF2": -1.81, "r²SCAN+rVV10": -1.89, "optB88-vdW": -1.84, "RPBE": -1.53}, {"member": "η₂-CuAl(001)", "rev-vdW-DF2": -0.8, "r²SCAN+rVV10": -0.65, "optB88-vdW": -0.97, "RPBE": -0.72}, {"member": "θ-CuAl₂(001)", "rev-vdW-DF2": -0.92, "r²SCAN+rVV10": -1.02, "optB88-vdW": -1.04, "RPBE": -0.77}, {"member": "θ-CuAl₂(101)", "rev-vdW-DF2": -0.88, "r²SCAN+rVV10": -0.96, "optB88-vdW": -0.98, "RPBE": -0.73}], "agreement": {"margin": 0.05, "all methods but RPBE": {"on_each_member's_sign": {"agree": 62, "disagree": 0}, "on_each_pair's_order": {"agree": 1623, "disagree": 86, "too_close_to_tell": 182}}, "all methods": {"on_each_member's_sign": {"agree": 61, "disagree": 0, "too_close_to_tell": 1}, "on_each_pair's_order": {"agree": 1531, "disagree": 150, "too_close_to_tell": 210}}, "r²SCAN+rVV10 against rev-vdW-DF2": {"on_each_member's_sign": {"agree": 62, "disagree": 0}, "on_each_pair's_order": {"agree": 1665, "disagree": 40, "too_close_to_tell": 186}, "mean_difference": -0.0869, "mean_absolute_difference_as_percent_of_the_mean_size": 11.5, "mean_absolute_difference_in_changes_between_members_as_percent_of_their_mean_size": 18.1}, "optB88-vdW against rev-vdW-DF2": {"on_each_member's_sign": {"agree": 62, "disagree": 0}, "on_each_pair's_order": {"agree": 1707, "disagree": 7, "too_close_to_tell": 177}, "mean_difference": -0.0406, "mean_absolute_difference_as_percent_of_the_mean_size": 5.8, "mean_absolute_difference_in_changes_between_members_as_percent_of_their_mean_size": 12.1}, "RPBE against rev-vdW-DF2": {"on_each_member's_sign": {"agree": 61, "disagree": 0, "too_close_to_tell": 1}, "on_each_pair's_order": {"agree": 1608, "disagree": 62, "too_close_to_tell": 221}, "mean_difference": 0.153, "mean_absolute_difference_as_percent_of_the_mean_size": 17.7, "mean_absolute_difference_in_changes_between_members_as_percent_of_their_mean_size": 26.7}}}, {"quantity": "the barrier, as the rise from the reactants to the highest of them, the top and the products, in eV", "methods_and_checks": ["Plane-wave PAW DFT. rev-vdW-DF2 made the structures and vibrations, from starts that learned potentials proposed, and r²SCAN+rVV10, optB88-vdW and RPBE are single points on those structures. optB88-vdW is close kin to rev-vdW-DF2, so their agreement shows little, and RPBE has no dispersion, so it binds large fragments too weakly. A star marks what is adsorbed. Each fragment is alone in its cell on a clean face, where a film that grows is crowded and rough. Energies are electronic, with no zero-point energy unless they say so. Against 15 barriers of small molecules on Ru, Rh, Ir and NiAl, derived from measurements (three are those of functionals that match molecular beams, one of them RPBE), the mean absolute error was 0.41 eV (46% of the mean size) in rev-vdW-DF2, 0.50 (55%) in r²SCAN+rVV10, 0.35 (39%) in optB88-vdW and 0.16 (18%) in RPBE. On average rev-vdW-DF2 put the 7 from the gas 0.56 eV (77%) too low, the 5 splittings on the surface 0.29 eV (31%) too low and the 3 recombinations 0.28 eV (22%) too high. In rev-vdW-DF2, 29 differences between them of over 0.2 eV (0.87 on average) were 58% off, and 86% had the right sign. So rev-vdW-DF2 missed our pass mark (0.2 eV and 25%, with differences under 50% off and 85% right in sign). RPBE met it. Trends between faces are barely tested. No measured case had a halogen, a precursor or a large ligand, or was on Mo or a silicide."], "members": [{"member": "Al₃Sc(111)", "rev-vdW-DF2": 0.59, "r²SCAN+rVV10": 0.69, "optB88-vdW": 0.59, "RPBE": 0.67}, {"member": "Al₃Ta(110)", "rev-vdW-DF2": 0.48, "r²SCAN+rVV10": 0.55, "optB88-vdW": 0.49, "RPBE": 0.59}, {"member": "Al₃Ti(110)", "rev-vdW-DF2": 0.54, "r²SCAN+rVV10": 0.61, "optB88-vdW": 0.53, "RPBE": 0.64}, {"member": "C49-TiSi₂(021)", "rev-vdW-DF2": 0.35, "r²SCAN+rVV10": 0.36, "optB88-vdW": 0.38, "RPBE": 0.69}, {"member": "C54-TiSi₂(111)", "rev-vdW-DF2": 0.44, "r²SCAN+rVV10": 0.54, "optB88-vdW": 0.44, "RPBE": 0.45}, {"member": "C54-TiSi₂(131)", "rev-vdW-DF2": 0.45, "r²SCAN+rVV10": 0.52, "optB88-vdW": 0.47, "RPBE": 0.51}, {"member": "Co(0001)", "rev-vdW-DF2": 0.79, "r²SCAN+rVV10": 0.79, "optB88-vdW": 0.85, "RPBE": 0.97}, {"member": "CoAl(110)", "rev-vdW-DF2": 0.44, "r²SCAN+rVV10": 0.38, "optB88-vdW": 0.49, "RPBE": 0.65}, {"member": "CoSi(100)", "note": "CH3O* has a moment, but r²SCAN+rVV10 would make the whole slab a magnet. So that method ran without spin, and its energy includes rev-vdW-DF2's change with spin, of -0.00 eV.", "rev-vdW-DF2": 0.76, "r²SCAN+rVV10": 0.86, "optB88-vdW": 0.81, "RPBE": 0.89}, {"member": "CoSi₂(110)", "rev-vdW-DF2": 0.45, "r²SCAN+rVV10": 0.51, "optB88-vdW": 0.48, "RPBE": 0.61}, {"member": "CoSi₂(111)", "rev-vdW-DF2": 0.32, "r²SCAN+rVV10": 0.34, "optB88-vdW": 0.35, "RPBE": 0.43}, {"member": "CsCl-type RuSi(110)", "rev-vdW-DF2": 0.69, "r²SCAN+rVV10": 0.86, "optB88-vdW": 0.64, "RPBE": 0.75}, {"member": "D0₂₃-ZrAl₃(110)", "rev-vdW-DF2": 0.44, "r²SCAN+rVV10": 0.51, "optB88-vdW": 0.41, "RPBE": 0.48}, {"member": "HfN(100)", "rev-vdW-DF2": 0.35, "r²SCAN+rVV10": 0.32, "optB88-vdW": 0.38, "RPBE": 0.38}, {"member": "HfSi(210)", "rev-vdW-DF2": 0.54, "r²SCAN+rVV10": 0.59, "optB88-vdW": 0.55, "RPBE": 0.57}, {"member": "Ir(100)", "rev-vdW-DF2": 0.49, "r²SCAN+rVV10": 0.49, "optB88-vdW": 0.54, "RPBE": 0.68}, {"member": "Ir(111)", "rev-vdW-DF2": 0.7, "r²SCAN+rVV10": 0.77, "optB88-vdW": 0.73, "RPBE": 0.81}, {"member": "Ir(211)", "rev-vdW-DF2": 0.55, "r²SCAN+rVV10": 0.63, "optB88-vdW": 0.57, "RPBE": 0.58}, {"member": "IrAl(110)", "rev-vdW-DF2": 0.45, "r²SCAN+rVV10": 0.52, "optB88-vdW": 0.46, "RPBE": 0.53}, {"member": "IrSi(011)", "rev-vdW-DF2": 0.19, "r²SCAN+rVV10": 0.19, "optB88-vdW": 0.23, "RPBE": 0.27}, {"member": "MnP-type RhSi(011)", "rev-vdW-DF2": 0.27, "r²SCAN+rVV10": 0.3, "optB88-vdW": 0.29, "RPBE": 0.35}, {"member": "Mo(110)", "rev-vdW-DF2": 0.25, "r²SCAN+rVV10": 0.25, "optB88-vdW": 0.28, "RPBE": 0.41}, {"member": "Mo(111)", "rev-vdW-DF2": 0.43, "r²SCAN+rVV10": 0.49, "optB88-vdW": 0.43, "RPBE": 0.54}, {"member": "Mo(321)", "rev-vdW-DF2": 0.3, "r²SCAN+rVV10": 0.37, "optB88-vdW": 0.32, "RPBE": 0.43}, {"member": "Mo₃Si(110)", "rev-vdW-DF2": 0.77, "r²SCAN+rVV10": 0.87, "optB88-vdW": 0.83, "RPBE": 0.83}, {"member": "Mo₅Si₃(110)", "rev-vdW-DF2": 0.41, "r²SCAN+rVV10": 0.49, "optB88-vdW": 0.42, "RPBE": 0.52}, {"member": "NbSi₂(10-12)", "rev-vdW-DF2": 0.38, "r²SCAN+rVV10": 0.41, "optB88-vdW": 0.43, "RPBE": 0.62}, {"member": "Ni(111)", "rev-vdW-DF2": 0.9, "r²SCAN+rVV10": 0.88, "optB88-vdW": 0.95, "RPBE": 1.06}, {"member": "NiAl(100)", "rev-vdW-DF2": 0.25, "r²SCAN+rVV10": 0.33, "optB88-vdW": 0.22, "RPBE": 0.31}, {"member": "NiAl(110)", "rev-vdW-DF2": 0.53, "r²SCAN+rVV10": 0.58, "optB88-vdW": 0.53, "RPBE": 0.66}, {"member": "NiSi(010)", "rev-vdW-DF2": 0.15, "r²SCAN+rVV10": 0.13, "optB88-vdW": 0.15, "RPBE": 0.19}, {"member": "NiSi(111)", "rev-vdW-DF2": 0.27, "r²SCAN+rVV10": 0.31, "optB88-vdW": 0.27, "RPBE": 0.33}, {"member": "NiSi₂(111)", "rev-vdW-DF2": 0.42, "r²SCAN+rVV10": 0.47, "optB88-vdW": 0.41, "RPBE": 0.51}, {"member": "Ni₂Al₃(10-11)", "rev-vdW-DF2": 0.27, "r²SCAN+rVV10": 0.35, "optB88-vdW": 0.23, "RPBE": 0.32}, {"member": "Pt(111)", "rev-vdW-DF2": 0.8, "r²SCAN+rVV10": 0.82, "optB88-vdW": 0.83, "RPBE": 0.94}, {"member": "PtSi(011)", "rev-vdW-DF2": 0.29, "r²SCAN+rVV10": 0.33, "optB88-vdW": 0.31, "RPBE": 0.37}, {"member": "Rh(100)", "rev-vdW-DF2": 0.46, "r²SCAN+rVV10": 0.46, "optB88-vdW": 0.52, "RPBE": 0.68}, {"member": "Rh(111)", "rev-vdW-DF2": 0.81, "r²SCAN+rVV10": 0.86, "optB88-vdW": 0.85, "RPBE": 0.93}, {"member": "Rh(211)", "rev-vdW-DF2": 0.51, "r²SCAN+rVV10": 0.54, "optB88-vdW": 0.58, "RPBE": 0.71}, {"member": "RhAl(110)", "rev-vdW-DF2": 0.49, "r²SCAN+rVV10": 0.54, "optB88-vdW": 0.5, "RPBE": 0.59}, {"member": "Ru(0001)", "rev-vdW-DF2": 0.74, "r²SCAN+rVV10": 0.8, "optB88-vdW": 0.78, "RPBE": 0.84}, {"member": "Ru(10-11)", "rev-vdW-DF2": 0.48, "r²SCAN+rVV10": 0.53, "optB88-vdW": 0.53, "RPBE": 0.7}, {"member": "Ru(10-15)", "rev-vdW-DF2": 0.4, "r²SCAN+rVV10": 0.45, "optB88-vdW": 0.46, "RPBE": 0.58}, {"member": "RuAl(100)", "rev-vdW-DF2": 0.32, "r²SCAN+rVV10": 0.38, "optB88-vdW": 0.34, "RPBE": 0.42}, {"member": "RuAl(110)", "rev-vdW-DF2": 0.53, "r²SCAN+rVV10": 0.6, "optB88-vdW": 0.54, "RPBE": 0.66}, {"member": "ScSi(010)", "rev-vdW-DF2": 0.4, "r²SCAN+rVV10": 0.43, "optB88-vdW": 0.41, "RPBE": 0.55}, {"member": "TaSi₂(10-12)", "note": "The top moves an atom of the slab by 1.17 Å, so it doesn't simply lie on the face as that was cut.", "rev-vdW-DF2": 0.49, "r²SCAN+rVV10": 0.53, "optB88-vdW": 0.45, "RPBE": 0.69}, {"member": "TiN(100)", "rev-vdW-DF2": 0.39, "r²SCAN+rVV10": 0.36, "optB88-vdW": 0.41, "RPBE": 0.45}, {"member": "Ti₅Si₃(0001)", "note": "The saddle's mode hardly changes the reacting O–H distance, so it's mainly another motion, such as a turn, a slide or an approach to the slab. CH3OH* has no spin in r²SCAN+rVV10, which would make the slab a stronger magnet. Its energy includes rev-vdW-DF2's change with spin less the clean slab's, of -0.01 eV. CH3OH* had the program's warning on its electronic state: unconfirmed state. CH3O* has no spin in r²SCAN+rVV10, which would make the slab a stronger magnet. Its energy includes rev-vdW-DF2's change with spin less the clean slab's, of -0.04 eV. CH3O* had the program's warning on its electronic state: unconfirmed state. H* has no spin in r²SCAN+rVV10, which would make the slab a stronger magnet. Its energy includes rev-vdW-DF2's change with spin less the clean slab's, of -0.03 eV. H* had the program's warning on its electronic state: changed order, unconfirmed state. The top has no spin in r²SCAN+rVV10, which would make the slab a stronger magnet. Its energy includes rev-vdW-DF2's change with spin less the clean slab's, of -0.04 eV. The top had the program's warning on its electronic state: unconfirmed state.", "rev-vdW-DF2": 0.17, "r²SCAN+rVV10": 0.2, "optB88-vdW": 0.18, "RPBE": 0.36}, {"member": "W(110)", "rev-vdW-DF2": 0.32, "r²SCAN+rVV10": 0.31, "optB88-vdW": 0.37, "RPBE": 0.47}, {"member": "ZrSi₂(021)", "rev-vdW-DF2": 0.36, "r²SCAN+rVV10": 0.42, "optB88-vdW": 0.36, "RPBE": 0.43}, {"member": "hexagonal MoSi₂(10-11)", "rev-vdW-DF2": 0.37, "r²SCAN+rVV10": 0.37, "optB88-vdW": 0.38, "RPBE": 0.45}, {"member": "tetragonal MoSi₂(110)", "rev-vdW-DF2": 0.94, "r²SCAN+rVV10": 1.05, "optB88-vdW": 0.96, "RPBE": 1.02}, {"member": "tetragonal MoSi₂(112)", "rev-vdW-DF2": 0.43, "r²SCAN+rVV10": 0.48, "optB88-vdW": 0.43, "RPBE": 0.52}, {"member": "tetragonal WSi₂(112)", "rev-vdW-DF2": 0.42, "r²SCAN+rVV10": 0.49, "optB88-vdW": 0.42, "RPBE": 0.51}, {"member": "β-Mo₂N(001)", "rev-vdW-DF2": 0.53, "r²SCAN+rVV10": 0.55, "optB88-vdW": 0.57, "RPBE": 0.7}, {"member": "γ-TiAl(110)", "rev-vdW-DF2": 0.34, "r²SCAN+rVV10": 0.42, "optB88-vdW": 0.34, "RPBE": 0.51}, {"member": "δ-Ni₂Si(100)", "rev-vdW-DF2": 0.91, "r²SCAN+rVV10": 1.05, "optB88-vdW": 0.9, "RPBE": 1.12}, {"member": "ε-TaN(10-11)", "rev-vdW-DF2": 0.18, "r²SCAN+rVV10": 0.19, "optB88-vdW": 0.2, "RPBE": 0.32}, {"member": "η₂-CuAl(001)", "rev-vdW-DF2": 0.43, "r²SCAN+rVV10": 0.63, "optB88-vdW": 0.36, "RPBE": 0.53}, {"member": "θ-CuAl₂(001)", "rev-vdW-DF2": 0.31, "r²SCAN+rVV10": 0.34, "optB88-vdW": 0.3, "RPBE": 0.39}, {"member": "θ-CuAl₂(101)", "rev-vdW-DF2": 0.4, "r²SCAN+rVV10": 0.48, "optB88-vdW": 0.4, "RPBE": 0.51}], "agreement": {"margin": 0.05, "all methods but RPBE": {"on_each_member's_sign": {"agree": 62, "disagree": 0}, "on_each_pair's_order": {"agree": 1329, "disagree": 34, "too_close_to_tell": 528}}, "all methods": {"on_each_member's_sign": {"agree": 62, "disagree": 0}, "on_each_pair's_order": {"agree": 1238, "disagree": 103, "too_close_to_tell": 550}}, "r²SCAN+rVV10 against rev-vdW-DF2": {"on_each_member's_sign": {"agree": 62, "disagree": 0}, "on_each_pair's_order": {"agree": 1409, "disagree": 6, "too_close_to_tell": 476}, "mean_difference": 0.049, "mean_absolute_difference_as_percent_of_the_mean_size": 11.7, "mean_absolute_difference_in_changes_between_members_as_percent_of_their_mean_size": 24.4}, "optB88-vdW against rev-vdW-DF2": {"on_each_member's_sign": {"agree": 62, "disagree": 0}, "on_each_pair's_order": {"agree": 1430, "disagree": 0, "too_close_to_tell": 461}, "mean_difference": 0.0161, "mean_absolute_difference_as_percent_of_the_mean_size": 5.5, "mean_absolute_difference_in_changes_between_members_as_percent_of_their_mean_size": 15.5}, "RPBE against rev-vdW-DF2": {"on_each_member's_sign": {"agree": 62, "disagree": 0}, "on_each_pair's_order": {"agree": 1361, "disagree": 29, "too_close_to_tell": 501}, "mean_difference": 0.119, "mean_absolute_difference_as_percent_of_the_mean_size": 25.5, "mean_absolute_difference_in_changes_between_members_as_percent_of_their_mean_size": 33.5}}}]}